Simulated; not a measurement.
{"material": "YH₂ on 3C-SiC(110)", "family": "contacts to silicon carbide", "design": {"semiconductor": "3C-SiC", "face": "(110)", "contact": "YH2"}, "name": "YH₂ on 3C-SiC(110)", "semiconductor": "3C-SiC", "semiconductor_face": "(110)", "contact": "YH2", "contact_structure": "relaxed from COD 9009050", "contact_space_group": "Fm-3m", "spin": "none, so any magnetic order is left out", "terminating_element": null, "segregated_element": null, "method": "Periodic cells of alternating semiconductor and contact, each with two interfaces and its own orientation of the contact, which takes the strain. The learned potential PET-MAD chose each cell's endings and arrangement. Our DFT code then relaxed all but the semiconductor's middle in r²SCAN (PAW, 480 eV). A barrier joins r²SCAN's Fermi level to the bulk's HSE06 band edges through the electrostatic potential in that middle, with spin–orbit coupling in the valence edge. It and the interface energy are means of the cell's two interfaces. The interface energy is against the bulk semiconductor and the strained contact, whose strain energy is the learned potential's, at the chemical potentials given, which are in the middle of any range that is left free, and against the pure element for any added atoms. That with no reservoir has each cell at the potentials that favour it least, of those that the two crystals allow. A relaxation has settled once its forces are under 0.12 eV/Å and the next step promises under 0.03 eV, or once they are under 0.35 eV/Å and two steps have gained under 0.03 eV.", "check_against_measurements": {"summary": "This method failed its comparison with measurements on such contacts. Against 8 published barriers of cleanly laid or reacted contacts on bare 6H-SiC, it was 0.39 eV off (root mean square), and 0.18 eV too high on average. Seven more, on oxygen-covered 3C-SiC, were 0.71 eV too low. Over all 15, the difference between two contacts was 0.51 eV off, which is worse than the 0.41 eV of predicting none, and had the right sign in only 12 of 23 pairs that differ by 0.2 eV or more. Most compounds, and interface energies, are unchecked. The calculated gaps are 0.11 to 0.14 eV under the measured ones in Hara's thesis (Kyoto University). So these values are this method's, and aren't known to be a real contact's.", "properties": {}}, "notes": ["every interface is clean and at 0 K; the search lets the outer 3 to 4 Å of each crystal mix, which for a reactive metal can take up most or all of the contact, as that may be only 11 Å thick", "the search is short and can miss the lowest arrangement, and the barriers have no image lowering or band bending", "the k-mesh is shifted to leave out the zone's centre, so states at a band's very edge aren't sampled; a negative barrier means that the Fermi level lies in the band, and its size is rough", "VASP supplied the band edges' small steps from the k-mesh to the true extrema, and the spin–orbit shift"], "caution": "Some of these results are doubtful; see the notes after them.", "electron_barrier_eV": 0.43, "hole_barrier_eV": 1.79, "hse06_band_gap_eV": 2.22, "interface_energy_J_per_m2": 1.91, "interface_energy_with_no_reservoir_J_per_m2": 2.39, "values_are": "means over the cells", "cells_without_a_result": 0, "barrier_standard_error_eV": 0.28, "barrier_standard_error_is": "from these cells' scatter", "chemical_potentials_against_the_elements_eV": {"Si": -0.36, "C": -0.36, "Y": -1.22, "H": -0.61}, "cells": [{"contact_face": "(110)", "contact_strains_percent": [2.5, 2.5], "area_angstrom2": 40.2, "formula": "C42H33Si42Y12", "electron_barrier_eV": -0.06, "hole_barrier_eV": 2.29, "interface_energy_J_per_m2": 1.97, "rough_electron_barriers_at_the_semiconductors_upper_and_lower_faces_from_the_field_in_its_middle_eV": [-0.49, 0.36], "k_mesh": [6, 4, 1], "largest_force_eV_per_angstrom": 0.112, "relaxation_settled": true, "thickest_mixed_layer_angstrom": 0.0, "contact_atoms": 45, "contact_atoms_over_3.6_angstrom_from_the_semiconductors": 24, "structure_from_the_learned_potential": {"lattice_angstrom": [[3.079, 4.354, 0.0], [-6.157, 4.354, 0.0], [1.534, -1.188, 34.385]], "species": ["H", "H", "H", "H", "Y", "Y", "H", "H", "H", "H", "C", "Si", "C", "C", "Si", "Si", "Si", "C", "C", "C", "Si", "Si", "C", "C", "C", "Si", "Si", "Si", "Si", "C", "Si", "C", "Si", "C", "Si", "C", "Si", "C", "Si", "C", "Si", "C", "Si", "C", "Si", "C", "Si", "C", "Si", "C", "Si", "C", "Si", "C", "Si", "C", "Si", "C", "Si", "C", "Si", "C", "Si", "C", "Si", "C", "Si", "C", "Si", "C", "Si", "C", "Si", "C", "Si", "C", "Si", "Si", "Si", "C", "C", "C", "Si", "Si", "C", "C", "C", "Si", "Si", "Si", "Si", "C", "C", "C", "H", "H", "H", "H", "H", "Y", "Y", "H", "H", "H", "H", "Y", "Y", "H", "H", "H", "H", "Y", "Y", "H", "H", "H", "H", "Y", "Y", "H", "H", "H", "H", "Y", "Y", "H", "H", "H", "H"], "cartesian_positions_angstrom": [[-5.486, 4.306, -12.904], [-0.714, 4.623, -12.84], [-2.354, 2.132, -12.752], [-3.824, 6.644, -12.726], [1.567, 4.399, -12.618], [-1.606, 6.658, -12.331], [-3.179, 3.574, -11.216], [0.13, 3.48, -11.134], [-4.605, 6.048, -10.837], [-1.531, 1.81, -10.803], [-1.546, 5.459, -10.089], [-3.049, 8.651, -10.048], [-1.529, 1.067, -9.989], [-4.627, 5.423, -9.936], [-3.064, 4.429, -9.945], [-0.043, 4.421, -9.93], [-1.543, 6.523, -8.527], [-3.074, 3.256, -8.485], [-3.082, 7.611, -8.477], [-0.001, 3.27, -8.461], [1.534, 2.185, -8.442], [-1.532, 2.182, -8.446], [-1.541, 5.449, -6.95], [-1.536, 1.086, -6.928], [-4.619, 5.441, -6.922], [0.005, -0.005, -6.934], [-3.077, 4.354, -6.929], [-0.005, 4.363, -6.916], [-1.541, 6.53, -5.396], [-3.077, 3.264, -5.394], [-4.617, 6.53, -5.382], [-3.079, 7.619, -5.392], [-1.538, 2.178, -5.383], [0.0, 3.266, -5.389], [-3.079, 4.354, -3.848], [-1.539, 5.442, -3.848], [-6.157, 4.354, -3.848], [-4.618, 5.442, -3.848], [0.0, 4.354, -3.848], [-1.539, 1.088, -3.848], [-1.539, 6.531, -2.309], [-3.079, 3.265, -2.309], [-4.618, 6.531, -2.309], [-3.079, 7.619, -2.309], [-1.539, 2.177, -2.309], [0.0, 3.265, -2.309], [-3.079, 4.354, -0.77], [-1.539, 5.442, -0.77], [-6.157, 4.354, -0.77], [-4.618, 5.442, -0.77], [0.0, 4.354, -0.77], [-1.539, 1.088, -0.77], [-1.539, 6.531, 0.77], [-3.079, 3.265, 0.77], [-4.618, 6.531, 0.77], [-3.079, 7.619, 0.77], [-1.539, 2.177, 0.77], [0.0, 3.265, 0.77], [-3.079, 4.354, 2.309], [-1.539, 5.442, 2.309], [-6.157, 4.354, 2.309], [-4.618, 5.442, 2.309], [0.0, 4.354, 2.309], [-1.539, 1.088, 2.309], [-1.539, 6.531, 3.848], [-3.079, 3.265, 3.848], [-4.618, 6.531, 3.848], [-3.079, 7.619, 3.848], [-1.539, 2.177, 3.848], [0.0, 3.265, 3.848], [-3.078, 4.348, 5.396], [-1.539, 5.44, 5.398], [-6.157, 4.353, 5.378], [-4.617, 5.437, 5.387], [0.0, 4.354, 5.381], [-1.54, 1.089, 5.393], [1.543, 2.172, 6.905], [-1.543, 2.183, 6.919], [-1.539, 6.527, 6.931], [-3.08, 7.615, 6.925], [0.004, 3.263, 6.932], [-3.08, 3.266, 6.96], [0.0, 4.369, 8.44], [-0.006, 0.005, 8.438], [-4.617, 5.419, 8.453], [-1.539, 1.092, 8.474], [-1.54, 5.431, 8.493], [-3.073, 4.327, 8.535], [1.552, 2.205, 9.882], [-1.583, 2.234, 9.953], [-1.514, 6.578, 9.97], [-3.079, 7.586, 9.958], [0.009, 3.242, 9.995], [-3.086, 3.274, 10.123], [0.042, 3.966, 10.823], [-3.093, 8.192, 10.869], [-4.677, 5.661, 11.141], [-1.396, 1.286, 11.149], [-1.653, 5.703, 11.221], [-3.073, 4.343, 12.494], [0.005, 2.124, 12.734], [-5.336, 4.381, 12.793], [-0.809, 4.207, 12.805], [-3.927, 6.409, 12.915], [-2.225, 2.331, 12.918], [-0.006, 5.426, 14.494], [-3.064, 7.596, 14.504], [0.77, 3.262, 14.514], [-2.268, 5.438, 14.431], [-3.851, 3.258, 14.431], [-0.772, 1.047, 14.504], [-3.073, 4.333, 16.312], [0.0, 2.158, 16.367], [-2.293, 2.186, 16.316], [-5.359, 4.366, 16.321], [-3.868, 6.479, 16.314], [-0.786, 4.317, 16.323], [-3.081, 7.599, 18.108], [0.0, 5.427, 18.142], [-2.286, 5.451, 18.129], [0.789, 3.286, 18.173], [-0.798, 1.045, 18.166], [-3.866, 3.218, 18.135], [-0.016, 2.171, 19.993], [-3.071, 4.331, 19.94], [-5.392, 4.36, 19.946], [-2.276, 2.174, 20.013], [-0.793, 4.357, 20.014], [-3.853, 6.479, 19.959]]}, "structure_relaxed_in_r2scan": {"lattice_angstrom": [[3.079, 4.354, 0.0], [-6.157, 4.354, 0.0], [1.548, -1.209, 34.38]], "species": ["H", "H", "H", "H", "Y", "Y", "H", "H", "H", "H", "C", "Si", "C", "C", "Si", "Si", "Si", "C", "C", "C", "Si", "Si", "C", "C", "C", "Si", "Si", "Si", "Si", "C", "Si", "C", "Si", "C", "Si", "C", "Si", "C", "Si", "C", "Si", "C", "Si", "C", "Si", "C", "Si", "C", "Si", "C", "Si", "C", "Si", "C", "Si", "C", "Si", "C", "Si", "C", "Si", "C", "Si", "C", "Si", "C", "Si", "C", "Si", "C", "Si", "C", "Si", "C", "Si", "C", "Si", "Si", "Si", "C", "C", "C", "Si", "Si", "C", "C", "C", "Si", "Si", "Si", "Si", "C", "C", "C", "H", "H", "H", "H", "H", "Y", "Y", "H", "H", "H", "H", "Y", "Y", "H", "H", "H", "H", "Y", "Y", "H", "H", "H", "H", "Y", "Y", "H", "H", "H", "H", "Y", "Y", "H", "H", "H", "H"], "cartesian_positions_angstrom": [[-5.474, 4.373, -12.842], [-0.707, 4.652, -12.86], [-2.371, 2.137, -12.766], [-3.815, 6.679, -12.752], [1.576, 4.404, -12.585], [-1.624, 6.684, -12.327], [-3.132, 3.594, -11.243], [0.098, 3.446, -11.122], [-4.606, 6.015, -10.849], [-1.56, 1.805, -10.807], [-1.542, 5.461, -10.077], [-3.044, 8.631, -10.055], [-1.53, 1.06, -9.99], [-4.622, 5.411, -9.937], [-3.058, 4.425, -9.956], [-0.046, 4.412, -9.936], [-1.546, 6.523, -8.523], [-3.075, 3.255, -8.481], [-3.084, 7.607, -8.462], [0.002, 3.267, -8.455], [1.538, 2.179, -8.453], [-1.531, 2.179, -8.46], [-1.54, 5.45, -6.941], [-1.537, 1.086, -6.93], [-4.619, 5.44, -6.92], [0.004, -0.005, -6.934], [-3.077, 4.355, -6.932], [-0.005, 4.361, -6.918], [-1.542, 6.532, -5.397], [-3.078, 3.265, -5.39], [-4.616, 6.53, -5.387], [-3.079, 7.62, -5.385], [-1.539, 2.177, -5.39], [0.001, 3.265, -5.384], [-3.079, 4.354, -3.848], [-1.539, 5.442, -3.848], [-6.157, 4.354, -3.848], [-4.618, 5.442, -3.848], [0.0, 4.354, -3.848], [-1.539, 1.088, -3.848], [-1.539, 6.531, -2.309], [-3.079, 3.265, -2.309], [-4.618, 6.531, -2.309], [-3.079, 7.619, -2.309], [-1.539, 2.177, -2.309], [0.0, 3.265, -2.309], [-3.079, 4.354, -0.77], [-1.539, 5.442, -0.77], [-6.157, 4.354, -0.77], [-4.618, 5.442, -0.77], [0.0, 4.354, -0.77], [-1.539, 1.088, -0.77], [-1.539, 6.531, 0.77], [-3.079, 3.265, 0.77], [-4.618, 6.531, 0.77], [-3.079, 7.619, 0.77], [-1.539, 2.177, 0.77], [0.0, 3.265, 0.77], [-3.079, 4.354, 2.309], [-1.539, 5.442, 2.309], [-6.157, 4.354, 2.309], [-4.618, 5.442, 2.309], [0.0, 4.354, 2.309], [-1.539, 1.088, 2.309], [-1.539, 6.531, 3.848], [-3.079, 3.265, 3.848], [-4.618, 6.531, 3.848], [-3.079, 7.619, 3.848], [-1.539, 2.177, 3.848], [0.0, 3.265, 3.848], [-3.079, 4.35, 5.395], [-1.54, 5.442, 5.397], [-6.158, 4.351, 5.38], [-4.619, 5.438, 5.386], [0.0, 4.356, 5.381], [-1.539, 1.09, 5.39], [1.541, 2.174, 6.908], [-1.544, 2.186, 6.918], [-1.538, 6.53, 6.935], [-3.081, 7.617, 6.924], [0.002, 3.268, 6.929], [-3.08, 3.272, 6.952], [-0.0, 4.376, 8.447], [-0.008, 0.005, 8.447], [-4.621, 5.425, 8.449], [-1.537, 1.098, 8.466], [-1.541, 5.439, 8.491], [-3.073, 4.333, 8.538], [1.546, 2.201, 9.899], [-1.583, 2.239, 9.962], [-1.51, 6.583, 9.992], [-3.084, 7.584, 9.951], [0.008, 3.248, 9.977], [-3.083, 3.286, 10.106], [0.032, 3.952, 10.826], [-3.117, 8.177, 10.871], [-4.689, 5.649, 11.131], [-1.423, 1.284, 11.145], [-1.614, 5.72, 11.242], [-3.066, 4.34, 12.563], [-0.01, 2.123, 12.807], [-5.331, 4.387, 12.818], [-0.81, 4.212, 12.833], [-3.92, 6.41, 12.937], [-2.242, 2.311, 12.956], [0.005, 5.413, 14.548], [-3.08, 7.604, 14.546], [0.768, 3.248, 14.541], [-2.276, 5.427, 14.443], [-3.858, 3.251, 14.439], [-0.764, 1.05, 14.546], [-3.066, 4.327, 16.356], [0.005, 2.159, 16.423], [-2.29, 2.182, 16.335], [-5.354, 4.365, 16.32], [-3.862, 6.476, 16.32], [-0.786, 4.306, 16.339], [-3.065, 7.596, 18.082], [-0.006, 5.429, 18.13], [-2.282, 5.455, 18.138], [0.803, 3.294, 18.214], [-0.799, 1.024, 18.206], [-3.869, 3.214, 18.144], [-0.01, 2.163, 19.988], [-3.079, 4.339, 19.922], [-5.385, 4.345, 19.967], [-2.285, 2.164, 20.041], [-0.79, 4.347, 20.032], [-3.847, 6.484, 19.979]]}}, {"contact_face": "(100)", "contact_strains_percent": [4.2, -4.9], "area_angstrom2": 67.0, "formula": "C65H49Si65Y25", "electron_barrier_eV": 0.44, "hole_barrier_eV": 1.78, "interface_energy_J_per_m2": 1.86, "k_mesh": [6, 2, 1], "largest_force_eV_per_angstrom": 0.117, "relaxation_settled": true, "thickest_mixed_layer_angstrom": 0.0, "contact_atoms": 74, "contact_atoms_over_3.6_angstrom_from_the_semiconductors": 47, "structure_from_the_learned_potential": {"lattice_angstrom": [[3.079, 4.354, 0.0], [-9.236, 8.707, 0.0], [3.417, -3.776, 33.348]], "species": ["H", "H", "H", "H", "H", "H", "H", "H", "H", "H", "H", "Y", "Y", "Y", "Y", "Y", "H", "H", "H", "H", "C", "C", "Si", "C", "C", "C", "Si", "Si", "Si", "Si", "Si", "Si", "Si", "C", "C", "Si", "Si", "C", "C", "C", "Si", "C", "Si", "C", "Si", "C", "Si", "C", "Si", "C", "Si", "C", "Si", "C", "Si", "C", "Si", "C", "Si", "C", "Si", "C", "Si", "C", "Si", "C", "Si", "C", "Si", "C", "Si", "C", "Si", "C", "Si", "C", "Si", "C", "Si", "C", "Si", "C", "Si", "C", "Si", "C", "Si", "C", "Si", "C", "Si", "C", "Si", "C", "Si", "C", "Si", "C", "Si", "C", "Si", "C", "Si", "C", "Si", "C", "Si", "C", "Si", "C", "Si", "C", "Si", "C", "Si", "C", "Si", "C", "Si", "C", "Si", "Si", "Si", "Si", "Si", "C", "C", "C", "C", "C", "C", "C", "C", "C", "C", "Si", "Si", "Si", "Si", "Si", "Si", "Si", "Si", "Si", "Si", "C", "C", "C", "C", "C", "H", "H", "H", "H", "Y", "Y", "Y", "Y", "Y", "H", "H", "H", "H", "H", "H", "H", "H", "H", "H", "Y", "Y", "Y", "Y", "Y", "H", "H", "H", "H", "H", "H", "H", "H", "H", "H", "Y", "Y", "Y", "Y", "Y", "H", "H", "H", "H", "H", "H", "H", "H", "H", "H", "Y", "Y", "Y", "Y", "Y"], "cartesian_positions_angstrom": [[0.497, 4.304, -12.203], [-1.728, 5.652, -12.082], [-1.212, 2.031, -12.094], [-3.267, 3.336, -12.032], [-8.202, 9.54, -12.033], [-4.435, 10.441, -11.892], [-2.27, 9.064, -11.82], [-3.841, 6.828, -11.867], [-6.7, 11.684, -11.829], [-5.98, 8.248, -11.791], [-1.233, 4.018, -10.991], [0.46, 2.613, -10.864], [0.03, 5.887, -10.764], [-4.097, 8.59, -10.601], [-7.897, 7.901, -10.625], [-3.237, 4.994, -10.582], [-1.222, 1.44, -9.654], [-4.804, 10.276, -9.611], [-7.643, 10.04, -9.566], [-4.96, 5.619, -9.538], [-3.085, 3.261, -8.627], [-3.177, 7.576, -8.542], [-1.597, 6.552, -8.518], [-6.197, 7.649, -8.5], [0.091, 3.323, -8.511], [-6.103, 11.998, -8.444], [-1.479, 2.355, -8.356], [-4.71, 6.584, -8.325], [1.611, 2.309, -8.266], [-4.617, 10.984, -8.19], [-3.083, 4.326, -7.02], [-3.096, 8.636, -6.966], [0.024, 4.405, -6.982], [-1.55, 5.438, -6.961], [1.565, 5.488, -6.941], [0.013, 0.04, -6.943], [-6.169, 8.706, -6.935], [-4.649, 5.383, -6.922], [-7.679, 9.805, -6.884], [-4.613, 9.744, -6.87], [-4.619, 10.889, -5.351], [-6.158, 7.609, -5.394], [-1.54, 6.517, -5.403], [-3.084, 3.269, -5.424], [-4.623, 6.506, -5.379], [-3.087, 7.594, -5.399], [-7.695, 10.91, -5.356], [-6.152, 11.99, -5.394], [-1.533, 2.203, -5.378], [0.009, 3.297, -5.41], [-6.157, 8.708, -3.848], [-4.618, 9.796, -3.848], [-3.079, 4.354, -3.848], [-1.539, 5.442, -3.848], [-3.079, 8.708, -3.848], [-4.618, 5.442, -3.848], [-9.236, 8.708, -3.848], [-7.696, 9.796, -3.848], [0.0, 4.354, -3.848], [1.539, 5.442, -3.848], [-4.618, 10.884, -2.309], [-6.157, 7.619, -2.309], [-1.539, 6.531, -2.309], [-3.079, 3.265, -2.309], [-4.618, 6.531, -2.309], [-3.079, 7.619, -2.309], [-7.696, 10.884, -2.309], [-6.157, 11.973, -2.309], [-1.539, 2.177, -2.309], [0.0, 3.265, -2.309], [-6.157, 8.708, -0.77], [-4.618, 9.796, -0.77], [-3.079, 4.354, -0.77], [-1.539, 5.442, -0.77], [-3.079, 8.708, -0.77], [-4.618, 5.442, -0.77], [-9.236, 8.708, -0.77], [-7.696, 9.796, -0.77], [0.0, 4.354, -0.77], [1.539, 5.442, -0.77], [-4.618, 10.884, 0.77], [-6.157, 7.619, 0.77], [-1.539, 6.531, 0.77], [-3.079, 3.265, 0.77], [-4.618, 6.531, 0.77], [-3.079, 7.619, 0.77], [-7.696, 10.884, 0.77], [-6.157, 11.973, 0.77], [-1.539, 2.177, 0.77], [0.0, 3.265, 0.77], [-6.157, 8.708, 2.309], [-4.618, 9.796, 2.309], [-3.079, 4.354, 2.309], [-1.539, 5.442, 2.309], [-3.079, 8.708, 2.309], [-4.618, 5.442, 2.309], [-9.236, 8.708, 2.309], [-7.696, 9.796, 2.309], [0.0, 4.354, 2.309], [1.539, 5.442, 2.309], [-4.618, 10.884, 3.848], [-6.157, 7.619, 3.848], [-1.539, 6.531, 3.848], [-3.079, 3.265, 3.848], [-4.618, 6.531, 3.848], [-3.079, 7.619, 3.848], [-7.696, 10.884, 3.848], [-6.157, 11.973, 3.848], [-1.539, 2.177, 3.848], [0.0, 3.265, 3.848], [-6.156, 8.715, 5.384], [-4.616, 9.801, 5.388], [-3.079, 4.342, 5.388], [-1.543, 5.431, 5.388], [-3.079, 8.705, 5.388], [-4.618, 5.434, 5.374], [-9.233, 8.709, 5.399], [-7.695, 9.804, 5.397], [-0.005, 4.343, 5.4], [1.536, 5.432, 5.39], [-4.62, 6.534, 6.881], [-4.612, 10.901, 6.911], [-1.549, 2.154, 6.924], [1.548, 2.186, 6.932], [-1.543, 6.512, 6.925], [-3.082, 3.241, 6.929], [-6.153, 7.636, 6.93], [-3.079, 7.613, 6.938], [-0.006, 3.246, 6.963], [-6.152, 11.993, 6.969], [-4.609, 5.402, 8.394], [-4.605, 9.804, 8.447], [-1.552, 5.393, 8.457], [1.511, 5.408, 8.485], [-7.678, 9.811, 8.492], [-3.092, 4.317, 8.478], [-6.137, 8.725, 8.493], [-3.077, 8.701, 8.496], [-0.024, 4.31, 8.535], [0.013, 0.019, 8.546], [-4.575, 6.623, 9.732], [-4.556, 10.999, 9.86], [-1.635, 2.273, 9.895], [1.572, 2.307, 9.918], [-1.578, 6.522, 9.954], [-6.094, 7.61, 9.984], [-3.136, 3.297, 10.035], [-3.085, 7.642, 10.052], [-6.11, 12.021, 10.12], [-0.043, 3.2, 10.145], [1.276, 5.579, 11.085], [-4.569, 9.991, 11.106], [-4.665, 5.825, 11.112], [-7.463, 10.035, 11.185], [-1.369, 8.283, 12.07], [-0.606, 4.753, 12.124], [-5.08, 7.626, 12.239], [-0.072, 1.309, 12.3], [-5.857, 11.03, 12.44], [-2.545, 4.417, 13.306], [-3.197, 7.942, 13.379], [-6.934, 7.072, 13.431], [1.112, 5.285, 13.457], [-1.009, 6.575, 13.45], [-4.757, 5.761, 13.461], [-0.477, 3.06, 13.537], [-7.599, 10.524, 13.609], [-5.387, 9.259, 13.624], [-6.015, 12.742, 13.705], [1.349, 3.58, 14.904], [-7.231, 8.772, 14.909], [-3.487, 9.66, 14.826], [-2.879, 6.156, 14.754], [-2.304, 2.696, 14.801], [-6.018, 12.721, 16.145], [-5.349, 9.22, 16.107], [-4.716, 5.727, 16.055], [-1.066, 6.604, 16.062], [-0.487, 3.141, 16.115], [-6.905, 7.015, 16.185], [-3.189, 7.89, 16.128], [-2.596, 4.444, 16.144], [1.067, 5.344, 16.196], [-7.555, 10.532, 16.214], [-0.168, 1.408, 17.468], [-5.69, 10.957, 17.44], [-5.037, 7.454, 17.419], [-1.344, 8.338, 17.43], [-0.773, 4.886, 17.463], [-7.544, 10.55, 18.71], [-6.913, 7.03, 18.677], [-3.193, 7.869, 18.686], [-2.598, 4.431, 18.752], [1.078, 5.353, 18.742], [-5.383, 9.202, 18.744], [-4.716, 5.726, 18.78], [-1.044, 6.625, 18.838], [-0.469, 3.144, 18.837], [-6.012, 12.706, 18.791], [1.375, 3.598, 20.056], [-7.248, 8.776, 20.003], [-3.51, 9.613, 19.982], [-2.876, 6.18, 20.088], [-2.285, 2.7, 20.129]]}, "structure_relaxed_in_r2scan": {"lattice_angstrom": [[3.079, 4.354, 0.0], [-9.236, 8.707, 0.0], [3.422, -3.772, 33.352]], "species": ["H", "H", "H", "H", "H", "H", "H", "H", "H", "H", "H", "Y", "Y", "Y", "Y", "Y", "H", "H", "H", "H", "C", "C", "Si", "C", "C", "C", "Si", "Si", "Si", "Si", "Si", "Si", "Si", "C", "C", "Si", "Si", "C", "C", "C", "Si", "C", "Si", "C", "Si", "C", "Si", "C", "Si", "C", "Si", "C", "Si", "C", "Si", "C", "Si", "C", "Si", "C", "Si", "C", "Si", "C", "Si", "C", "Si", "C", "Si", "C", "Si", "C", "Si", "C", "Si", "C", "Si", "C", "Si", "C", "Si", "C", "Si", "C", "Si", "C", "Si", "C", "Si", "C", "Si", "C", "Si", "C", "Si", "C", "Si", "C", "Si", "C", "Si", "C", "Si", "C", "Si", "C", "Si", "C", "Si", "C", "Si", "C", "Si", "C", "Si", "C", "Si", "C", "Si", "C", "Si", "Si", "Si", "Si", "Si", "C", "C", "C", "C", "C", "C", "C", "C", "C", "C", "Si", "Si", "Si", "Si", "Si", "Si", "Si", "Si", "Si", "Si", "C", "C", "C", "C", "C", "H", "H", "H", "H", "Y", "Y", "Y", "Y", "Y", "H", "H", "H", "H", "H", "H", "H", "H", "H", "H", "Y", "Y", "Y", "Y", "Y", "H", "H", "H", "H", "H", "H", "H", "H", "H", "H", "Y", "Y", "Y", "Y", "Y", "H", "H", "H", "H", "H", "H", "H", "H", "H", "H", "Y", "Y", "Y", "Y", "Y"], "cartesian_positions_angstrom": [[0.484, 4.32, -12.222], [-1.726, 5.66, -12.072], [-1.192, 2.034, -12.092], [-3.283, 3.331, -12.014], [-8.202, 9.561, -12.022], [-4.449, 10.428, -11.87], [-2.258, 9.059, -11.798], [-3.843, 6.804, -11.856], [-6.7, 11.695, -11.834], [-5.991, 8.235, -11.772], [-1.248, 3.996, -10.981], [0.482, 2.627, -10.882], [0.029, 5.883, -10.754], [-4.103, 8.581, -10.615], [-7.919, 7.915, -10.642], [-3.23, 4.994, -10.589], [-1.205, 1.435, -9.65], [-4.734, 10.268, -9.581], [-7.628, 10.05, -9.556], [-4.972, 5.665, -9.564], [-3.081, 3.251, -8.63], [-3.182, 7.579, -8.528], [-1.608, 6.536, -8.546], [-6.199, 7.662, -8.494], [0.095, 3.335, -8.505], [-6.107, 11.997, -8.435], [-1.47, 2.355, -8.372], [-4.72, 6.594, -8.328], [1.611, 2.309, -8.275], [-4.614, 10.986, -8.207], [-3.08, 4.322, -7.021], [-3.102, 8.637, -6.966], [0.021, 4.413, -6.982], [-1.553, 5.44, -6.958], [1.566, 5.495, -6.937], [0.01, 0.041, -6.948], [-6.168, 8.713, -6.945], [-4.649, 5.38, -6.928], [-7.683, 9.809, -6.884], [-4.614, 9.754, -6.87], [-4.619, 10.891, -5.357], [-6.156, 7.614, -5.391], [-1.541, 6.513, -5.409], [-3.085, 3.268, -5.417], [-4.622, 6.504, -5.386], [-3.086, 7.594, -5.392], [-7.696, 10.91, -5.362], [-6.154, 11.992, -5.387], [-1.533, 2.204, -5.383], [0.009, 3.3, -5.404], [-6.157, 8.708, -3.848], [-4.618, 9.796, -3.848], [-3.079, 4.354, -3.848], [-1.539, 5.442, -3.848], [-3.079, 8.708, -3.848], [-4.618, 5.442, -3.848], [-9.236, 8.708, -3.848], [-7.696, 9.796, -3.848], [0.0, 4.354, -3.848], [1.539, 5.442, -3.848], [-4.618, 10.884, -2.309], [-6.157, 7.619, -2.309], [-1.539, 6.531, -2.309], [-3.079, 3.265, -2.309], [-4.618, 6.531, -2.309], [-3.079, 7.619, -2.309], [-7.696, 10.884, -2.309], [-6.157, 11.973, -2.309], [-1.539, 2.177, -2.309], [0.0, 3.265, -2.309], [-6.157, 8.708, -0.77], [-4.618, 9.796, -0.77], [-3.079, 4.354, -0.77], [-1.539, 5.442, -0.77], [-3.079, 8.708, -0.77], [-4.618, 5.442, -0.77], [-9.236, 8.708, -0.77], [-7.696, 9.796, -0.77], [0.0, 4.354, -0.77], [1.539, 5.442, -0.77], [-4.618, 10.884, 0.77], [-6.157, 7.619, 0.77], [-1.539, 6.531, 0.77], [-3.079, 3.265, 0.77], [-4.618, 6.531, 0.77], [-3.079, 7.619, 0.77], [-7.696, 10.884, 0.77], [-6.157, 11.973, 0.77], [-1.539, 2.177, 0.77], [0.0, 3.265, 0.77], [-6.157, 8.708, 2.309], [-4.618, 9.796, 2.309], [-3.079, 4.354, 2.309], [-1.539, 5.442, 2.309], [-3.079, 8.708, 2.309], [-4.618, 5.442, 2.309], [-9.236, 8.708, 2.309], [-7.696, 9.796, 2.309], [0.0, 4.354, 2.309], [1.539, 5.442, 2.309], [-4.618, 10.884, 3.848], [-6.157, 7.619, 3.848], [-1.539, 6.531, 3.848], [-3.079, 3.265, 3.848], [-4.618, 6.531, 3.848], [-3.079, 7.619, 3.848], [-7.696, 10.884, 3.848], [-6.157, 11.973, 3.848], [-1.539, 2.177, 3.848], [0.0, 3.265, 3.848], [-6.156, 8.715, 5.389], [-4.617, 9.802, 5.383], [-3.082, 4.343, 5.394], [-1.545, 5.433, 5.386], [-3.08, 8.705, 5.393], [-4.62, 5.437, 5.373], [-9.235, 8.711, 5.4], [-7.695, 9.804, 5.392], [-0.008, 4.344, 5.403], [1.534, 5.432, 5.384], [-4.623, 6.535, 6.89], [-4.617, 10.906, 6.912], [-1.556, 2.151, 6.926], [1.545, 2.188, 6.936], [-1.548, 6.512, 6.934], [-3.088, 3.242, 6.925], [-6.155, 7.638, 6.925], [-3.082, 7.616, 6.933], [-0.013, 3.245, 6.954], [-6.155, 11.998, 6.957], [-4.617, 5.409, 8.4], [-4.614, 9.814, 8.439], [-1.563, 5.391, 8.459], [1.506, 5.408, 8.479], [-7.681, 9.823, 8.492], [-3.101, 4.318, 8.487], [-6.143, 8.731, 8.498], [-3.087, 8.709, 8.502], [-0.034, 4.308, 8.535], [0.012, 0.029, 8.542], [-4.578, 6.627, 9.754], [-4.566, 11.008, 9.858], [-1.645, 2.263, 9.904], [1.574, 2.318, 9.938], [-1.609, 6.503, 9.987], [-6.103, 7.615, 9.981], [-3.147, 3.279, 10.023], [-3.098, 7.656, 10.039], [-6.112, 12.033, 10.102], [-0.055, 3.192, 10.136], [1.287, 5.569, 11.072], [-4.544, 10.015, 11.104], [-4.607, 5.829, 11.103], [-7.442, 10.032, 11.166], [-1.352, 8.287, 12.078], [-0.556, 4.736, 12.138], [-5.096, 7.662, 12.246], [-0.045, 1.298, 12.298], [-5.856, 11.042, 12.458], [-2.535, 4.424, 13.298], [-3.189, 7.928, 13.356], [-6.931, 7.067, 13.445], [1.125, 5.309, 13.468], [-0.992, 6.579, 13.44], [-4.758, 5.768, 13.43], [-0.468, 3.057, 13.528], [-7.594, 10.521, 13.601], [-5.362, 9.282, 13.626], [-6.015, 12.748, 13.709], [1.351, 3.588, 14.89], [-7.222, 8.78, 14.922], [-3.467, 9.653, 14.836], [-2.867, 6.161, 14.774], [-2.309, 2.707, 14.801], [-6.019, 12.725, 16.134], [-5.336, 9.213, 16.106], [-4.703, 5.729, 16.063], [-1.061, 6.605, 16.078], [-0.488, 3.14, 16.119], [-6.889, 7.012, 16.199], [-3.18, 7.889, 16.155], [-2.586, 4.45, 16.164], [1.066, 5.348, 16.209], [-7.555, 10.541, 16.228], [-0.172, 1.408, 17.462], [-5.685, 10.961, 17.412], [-5.026, 7.461, 17.425], [-1.339, 8.346, 17.439], [-0.769, 4.884, 17.469], [-7.543, 10.558, 18.692], [-6.912, 7.033, 18.667], [-3.189, 7.872, 18.683], [-2.59, 4.427, 18.733], [1.079, 5.347, 18.728], [-5.375, 9.214, 18.75], [-4.707, 5.733, 18.78], [-1.037, 6.628, 18.826], [-0.471, 3.138, 18.824], [-6.018, 12.7, 18.784], [1.37, 3.592, 20.064], [-7.244, 8.788, 19.986], [-3.502, 9.63, 19.987], [-2.866, 6.176, 20.078], [-2.291, 2.698, 20.119]]}}, {"contact_face": "(111)", "contact_strains_percent": [-3.4, -5.3], "area_angstrom2": 53.6, "formula": "C52H47Si52Y25", "electron_barrier_eV": 0.92, "hole_barrier_eV": 1.31, "interface_energy_J_per_m2": 1.89, "k_mesh": [6, 4, 1], "largest_force_eV_per_angstrom": 0.264, "relaxation_settled": true, "thickest_mixed_layer_angstrom": 0.0, "contact_atoms": 72, "contact_atoms_over_3.6_angstrom_from_the_semiconductors": 47, "structure_from_the_learned_potential": {"lattice_angstrom": [[-6.157, 0.0, 0.0], [-3.079, -8.707, 0.0], [1.078, 0.616, 35.304]], "species": ["H", "H", "H", "H", "H", "H", "H", "H", "H", "H", "H", "H", "Y", "Y", "Y", "Y", "Y", "H", "C", "C", "C", "Si", "Si", "Si", "C", "Si", "Si", "Si", "Si", "C", "C", "C", "Si", "C", "C", "C", "C", "Si", "Si", "Si", "C", "Si", "Si", "C", "Si", "C", "Si", "C", "Si", "C", "Si", "C", "Si", "C", "Si", "C", "Si", "C", "Si", "C", "Si", "C", "Si", "C", "Si", "C", "Si", "C", "Si", "C", "Si", "C", "Si", "C", "Si", "C", "Si", "C", "Si", "C", "Si", "C", "Si", "C", "Si", "C", "Si", "C", "Si", "C", "Si", "C", "Si", "C", "Si", "C", "Si", "C", "Si", "C", "Si", "C", "Si", "C", "Si", "C", "C", "C", "Si", "C", "Si", "C", "Si", "Si", "Si", "Si", "C", "Si", "C", "Si", "C", "C", "H", "Y", "Y", "Y", "Y", "Y", "H", "H", "H", "H", "H", "H", "H", "H", "H", "H", "H", "H", "Y", "Y", "Y", "Y", "Y", "H", "H", "H", "H", "H", "H", "H", "H", "H", "H", "Y", "Y", "Y", "Y", "Y", "H", "H", "H", "H", "H", "H", "H", "H", "H", "H", "H", "Y", "Y", "Y", "Y", "Y"], "cartesian_positions_angstrom": [[-4.555, -3.872, -14.594], [-4.57, -7.396, -14.578], [-4.543, -0.435, -14.54], [-1.498, -2.187, -14.474], [-7.62, -5.646, -14.469], [-2.39, -0.419, -13.169], [-5.578, -5.599, -13.142], [-5.715, -2.158, -13.086], [-2.629, -7.379, -13.055], [-2.415, -3.992, -13.028], [-6.634, -7.389, -12.961], [-3.487, -2.154, -12.85], [-4.55, -3.902, -12.377], [-4.552, -0.426, -12.306], [-4.636, -7.404, -12.23], [-7.596, -5.713, -12.166], [-1.516, -2.096, -12.11], [-3.327, -5.284, -11.122], [-7.692, -7.608, -10.134], [-4.621, -3.24, -10.043], [-1.564, -3.319, -10.028], [-6.148, -4.325, -9.977], [-3.123, -8.629, -9.964], [-6.095, -8.623, -9.942], [-4.606, -7.548, -9.919], [-3.106, -4.25, -9.812], [-7.688, -6.555, -8.545], [-4.621, -2.17, -8.52], [-1.536, -2.195, -8.512], [-6.164, -1.102, -8.486], [-3.07, -1.102, -8.477], [-6.159, -5.451, -8.458], [-4.623, -6.52, -8.44], [-3.076, -5.464, -8.432], [-7.697, -7.624, -6.959], [-4.617, -3.26, -6.947], [-1.539, -3.259, -6.935], [-3.083, -8.708, -6.934], [-6.16, -4.35, -6.932], [-6.153, -8.709, -6.931], [-4.619, -7.618, -6.909], [-3.074, -4.349, -6.906], [-7.695, -6.535, -5.403], [-6.154, -1.09, -5.39], [-4.62, -6.533, -5.381], [-3.081, -1.088, -5.389], [-4.616, -2.178, -5.397], [-6.158, -5.442, -5.389], [-1.539, -2.173, -5.393], [-3.079, -5.446, -5.381], [-6.157, -4.354, -3.848], [-7.696, -7.619, -3.848], [-3.079, -4.354, -3.848], [-4.618, -7.619, -3.848], [-3.079, 0.0, -3.848], [-4.618, -3.265, -3.848], [0.0, 0.0, -3.848], [-1.539, -3.265, -3.848], [-4.618, -2.177, -2.309], [-6.157, -5.442, -2.309], [-1.539, -2.177, -2.309], [-3.079, -5.442, -2.309], [-4.618, -6.531, -2.309], [-3.079, -1.088, -2.309], [-7.696, -6.531, -2.309], [-6.157, -1.088, -2.309], [-3.079, 0.0, -0.77], [-4.618, -3.265, -0.77], [0.0, 0.0, -0.77], [-1.539, -3.265, -0.77], [-3.079, -4.354, -0.77], [-4.618, -7.619, -0.77], [-6.157, -4.354, -0.77], [-7.696, -7.619, -0.77], [-4.618, -6.531, 0.77], [-3.079, -1.088, 0.77], [-7.696, -6.531, 0.77], [-6.157, -1.088, 0.77], [-1.539, -2.177, 0.77], [-3.079, -5.442, 0.77], [-4.618, -2.177, 0.77], [-6.157, -5.442, 0.77], [-3.079, -4.354, 2.309], [-4.618, -7.619, 2.309], [-6.157, -4.354, 2.309], [-7.696, -7.619, 2.309], [0.0, 0.0, 2.309], [-1.539, -3.265, 2.309], [-3.079, 0.0, 2.309], [-4.618, -3.265, 2.309], [-1.539, -2.177, 3.848], [-3.079, -5.442, 3.848], [-4.618, -2.177, 3.848], [-6.157, -5.442, 3.848], [-7.696, -6.531, 3.848], [-6.157, -1.088, 3.848], [-4.618, -6.531, 3.848], [-3.079, -1.088, 3.848], [0.008, 0.002, 5.371], [-1.538, -3.265, 5.382], [-3.083, -0.001, 5.389], [-4.621, -3.262, 5.414], [-6.157, -4.352, 5.389], [-7.695, -7.616, 5.379], [-3.08, -4.349, 5.39], [-4.616, -7.618, 5.41], [-6.156, -1.108, 6.902], [-3.085, -1.106, 6.918], [-7.698, -6.526, 6.927], [-6.16, -5.457, 6.922], [-1.544, -2.175, 6.933], [-3.074, -5.446, 6.927], [-4.62, -6.522, 6.985], [-4.614, -2.212, 7.014], [-3.095, -8.579, 8.273], [-6.183, -8.658, 8.399], [-7.718, -7.63, 8.409], [-6.193, -4.309, 8.412], [-1.519, -3.204, 8.428], [-3.006, -4.297, 8.429], [-4.635, -7.582, 8.541], [-4.604, -3.295, 8.594], [-6.262, -0.837, 9.535], [-7.644, -6.63, 10.538], [-4.505, -1.597, 10.65], [-4.594, -5.001, 10.742], [-1.445, -3.316, 10.776], [-4.631, -8.532, 10.838], [-2.534, -1.572, 11.363], [-5.575, -3.277, 11.394], [-3.483, -6.758, 11.517], [-6.739, -8.396, 11.535], [-3.481, -3.377, 11.575], [-6.491, -1.416, 11.596], [-6.634, -5.108, 11.637], [-4.546, -1.554, 12.959], [-4.58, -5.009, 13.004], [-7.671, -6.757, 13.002], [-1.478, -3.263, 13.056], [-4.599, -8.503, 13.054], [-3.524, -3.283, 13.865], [-6.587, -1.526, 13.843], [-6.637, -8.49, 13.83], [-3.534, -6.757, 13.817], [-6.618, -5.039, 13.849], [-8.655, -8.498, 14.646], [-5.575, -6.769, 14.645], [-2.497, -5.023, 14.646], [-5.564, -3.28, 14.643], [-2.486, -1.528, 14.639], [-3.532, -3.265, 16.095], [-6.598, -1.533, 16.006], [-6.608, -8.514, 16.085], [-3.535, -6.78, 16.076], [-6.61, -4.996, 16.09], [-2.5, -5.035, 16.89], [-5.581, -3.246, 16.916], [-2.443, -1.539, 16.902], [-8.653, -8.529, 16.909], [-5.58, -6.75, 16.885], [-4.438, -1.537, 17.693], [-4.562, -8.435, 17.709], [-7.611, -6.773, 17.716], [-4.539, -5.01, 17.7], [-1.481, -3.338, 17.717], [-3.5, -10.182, 18.256], [-2.475, -5.02, 19.155], [-5.545, -3.322, 19.168], [-2.536, -1.564, 19.185], [-8.596, -8.445, 19.166], [-5.559, -6.78, 19.166], [-7.592, -6.749, 19.972], [-4.511, -5.034, 19.938], [-1.421, -3.3, 19.964], [-4.565, -1.537, 19.93], [-4.49, -8.543, 19.902]]}, "structure_relaxed_in_r2scan": {"lattice_angstrom": [[-6.157, 0.0, 0.0], [-3.079, -8.707, 0.0], [1.056, 0.671, 35.253]], "species": ["H", "H", "H", "H", "H", "H", "H", "H", "H", "H", "H", "H", "Y", "Y", "Y", "Y", "Y", "H", "C", "C", "C", "Si", "Si", "Si", "C", "Si", "Si", "Si", "Si", "C", "C", "C", "Si", "C", "C", "C", "C", "Si", "Si", "Si", "C", "Si", "Si", "C", "Si", "C", "Si", "C", "Si", "C", "Si", "C", "Si", "C", "Si", "C", "Si", "C", "Si", "C", "Si", "C", "Si", "C", "Si", "C", "Si", "C", "Si", "C", "Si", "C", "Si", "C", "Si", "C", "Si", "C", "Si", "C", "Si", "C", "Si", "C", "Si", "C", "Si", "C", "Si", "C", "Si", "C", "Si", "C", "Si", "C", "Si", "C", "Si", "C", "Si", "C", "Si", "C", "Si", "C", "C", "C", "Si", "C", "Si", "C", "Si", "Si", "Si", "Si", "C", "Si", "C", "Si", "C", "C", "H", "Y", "Y", "Y", "Y", "Y", "H", "H", "H", "H", "H", "H", "H", "H", "H", "H", "H", "H", "Y", "Y", "Y", "Y", "Y", "H", "H", "H", "H", "H", "H", "H", "H", "H", "H", "Y", "Y", "Y", "Y", "Y", "H", "H", "H", "H", "H", "H", "H", "H", "H", "H", "H", "Y", "Y", "Y", "Y", "Y"], "cartesian_positions_angstrom": [[-4.496, -3.892, -14.574], [-4.535, -7.452, -14.578], [-4.507, -0.488, -14.514], [-1.46, -2.213, -14.388], [-7.57, -5.706, -14.433], [-2.283, -0.452, -13.178], [-5.536, -5.634, -13.155], [-5.664, -2.18, -13.085], [-2.612, -7.453, -13.055], [-2.373, -4.036, -13.021], [-6.594, -7.439, -13.041], [-3.449, -2.201, -12.811], [-4.534, -3.943, -12.38], [-4.51, -0.461, -12.252], [-4.604, -7.413, -12.196], [-7.573, -5.769, -12.173], [-1.466, -2.13, -12.086], [-3.309, -5.286, -11.127], [-7.687, -7.634, -10.144], [-4.625, -3.218, -10.057], [-1.562, -3.312, -10.01], [-6.142, -4.329, -10.008], [-3.126, -8.658, -9.984], [-6.084, -8.639, -9.939], [-4.6, -7.555, -9.913], [-3.106, -4.231, -9.817], [-7.69, -6.558, -8.546], [-4.623, -2.166, -8.508], [-1.547, -2.193, -8.487], [-6.168, -1.106, -8.482], [-3.076, -1.098, -8.459], [-6.164, -5.45, -8.473], [-4.625, -6.515, -8.438], [-3.078, -5.453, -8.443], [-7.7, -7.624, -6.965], [-4.62, -3.264, -6.948], [-1.54, -3.26, -6.925], [-3.087, -8.71, -6.935], [-6.165, -4.354, -6.935], [-6.155, -8.708, -6.925], [-4.621, -7.615, -6.907], [-3.074, -4.349, -6.904], [-7.697, -6.535, -5.404], [-6.157, -1.087, -5.391], [-4.621, -6.532, -5.38], [-3.083, -1.089, -5.386], [-4.621, -2.179, -5.396], [-6.16, -5.441, -5.392], [-1.54, -2.173, -5.387], [-3.08, -5.445, -5.382], [-6.157, -4.354, -3.848], [-7.696, -7.619, -3.848], [-3.079, -4.354, -3.848], [-4.618, -7.619, -3.848], [-3.079, 0.0, -3.848], [-4.618, -3.265, -3.848], [0.0, 0.0, -3.848], [-1.539, -3.265, -3.848], [-4.618, -2.177, -2.309], [-6.157, -5.442, -2.309], [-1.539, -2.177, -2.309], [-3.079, -5.442, -2.309], [-4.618, -6.531, -2.309], [-3.079, -1.088, -2.309], [-7.696, -6.531, -2.309], [-6.157, -1.088, -2.309], [-3.079, 0.0, -0.77], [-4.618, -3.265, -0.77], [0.0, 0.0, -0.77], [-1.539, -3.265, -0.77], [-3.079, -4.354, -0.77], [-4.618, -7.619, -0.77], [-6.157, -4.354, -0.77], [-7.696, -7.619, -0.77], [-4.618, -6.531, 0.77], [-3.079, -1.088, 0.77], [-7.696, -6.531, 0.77], [-6.157, -1.088, 0.77], [-1.539, -2.177, 0.77], [-3.079, -5.442, 0.77], [-4.618, -2.177, 0.77], [-6.157, -5.442, 0.77], [-3.079, -4.354, 2.309], [-4.618, -7.619, 2.309], [-6.157, -4.354, 2.309], [-7.696, -7.619, 2.309], [0.0, 0.0, 2.309], [-1.539, -3.265, 2.309], [-3.079, 0.0, 2.309], [-4.618, -3.265, 2.309], [-1.539, -2.177, 3.848], [-3.079, -5.442, 3.848], [-4.618, -2.177, 3.848], [-6.157, -5.442, 3.848], [-7.696, -6.531, 3.848], [-6.157, -1.088, 3.848], [-4.618, -6.531, 3.848], [-3.079, -1.088, 3.848], [0.008, 0.003, 5.374], [-1.54, -3.257, 5.381], [-3.084, -0.002, 5.39], [-4.621, -3.26, 5.416], [-6.159, -4.349, 5.382], [-7.695, -7.614, 5.375], [-3.08, -4.348, 5.388], [-4.617, -7.618, 5.413], [-6.153, -1.093, 6.925], [-3.086, -1.098, 6.927], [-7.697, -6.525, 6.918], [-6.162, -5.449, 6.912], [-1.543, -2.161, 6.926], [-3.076, -5.445, 6.922], [-4.626, -6.519, 6.976], [-4.608, -2.208, 7.007], [-3.09, -8.555, 8.299], [-6.192, -8.676, 8.44], [-7.713, -7.606, 8.415], [-6.196, -4.313, 8.408], [-1.516, -3.199, 8.42], [-2.993, -4.315, 8.433], [-4.643, -7.566, 8.559], [-4.597, -3.317, 8.605], [-6.229, -0.792, 9.581], [-7.644, -6.646, 10.56], [-4.498, -1.651, 10.659], [-4.623, -5.034, 10.683], [-1.455, -3.297, 10.727], [-4.678, -8.545, 10.843], [-2.545, -1.585, 11.496], [-5.603, -3.313, 11.468], [-3.483, -6.79, 11.491], [-6.785, -8.44, 11.522], [-3.48, -3.426, 11.535], [-6.491, -1.385, 11.619], [-6.723, -5.085, 11.629], [-4.558, -1.583, 12.935], [-4.575, -5.01, 12.948], [-7.704, -6.776, 12.945], [-1.48, -3.278, 13.058], [-4.582, -8.523, 13.04], [-3.512, -3.299, 13.862], [-6.584, -1.541, 13.881], [-6.634, -8.487, 13.817], [-3.559, -6.766, 13.801], [-6.628, -5.078, 13.818], [-8.658, -8.491, 14.608], [-5.578, -6.788, 14.643], [-2.497, -5.037, 14.61], [-5.565, -3.314, 14.606], [-2.482, -1.533, 14.613], [-3.522, -3.294, 16.046], [-6.606, -1.528, 16.067], [-6.6, -8.499, 16.043], [-3.535, -6.76, 16.028], [-6.599, -5.019, 16.049], [-2.476, -5.03, 16.861], [-5.569, -3.283, 16.854], [-2.501, -1.558, 16.851], [-8.63, -8.483, 16.839], [-5.562, -6.752, 16.865], [-4.49, -1.528, 17.66], [-4.546, -8.487, 17.641], [-7.585, -6.769, 17.701], [-4.511, -5.012, 17.673], [-1.455, -3.312, 17.681], [-3.471, -10.256, 18.645], [-2.447, -5.004, 19.102], [-5.501, -3.338, 19.096], [-2.54, -1.559, 19.143], [-8.577, -8.429, 19.111], [-5.544, -6.773, 19.136], [-7.608, -6.735, 19.929], [-4.466, -5.002, 19.89], [-1.354, -3.297, 19.917], [-4.578, -1.535, 19.868], [-4.453, -8.546, 19.84]]}}], "notes_on_the_results": {"notes": ["at electron barriers under 0.02 eV the Fermi level is inside r²SCAN's own conduction band, whose electrons may hold the barrier up", "the search could add or remove atoms at the chemical potentials given, as if from a reservoir, and the interface energy includes what that gained; had the two crystals been their only source, with pure elements left over, the same cells would give 2.39 J/m², or less if those elements reacted in turn"]}, "run_times": ["structure search with the learned potential PET-MAD, 4 runs (129 to 204 atoms): 731 to 1,733 s each on 16 vCPUs (AMD EPYC, Intel Xeon).", "r²SCAN relaxation in our DFT code, 3 runs (129 to 204 atoms): 127 to 164 s each on 16 vCPUs (Intel Xeon).", "r²SCAN single point in our DFT code (129 atoms): 209 s on 16 vCPUs (Intel Xeon).", "r²SCAN single point in our DFT code, 2 runs (176 to 204 atoms): 119 to 243 s each on 16 vCPUs (Intel Xeon)."]}